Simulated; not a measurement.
{"formula": "Cs2RbCmF6", "space_group": "Fm-3m", "property": "refractive index and optical absorption", "method": {"name": "r²SCAN by independent particles, moved to HSE06's gap, without excitons, local fields, phonons or spin–orbit coupling", "program": "dft", "known_error": "We have no test on magnets, and in our tests on 54 other crystals with direct gaps over 1.2 eV, it missed the refractive index measured below the gap by 3% on average."}, "notes": ["In a magnet one shift for all transitions is crude, and those within an ion's own shell, which colour many such crystals, are missing. If p, d or f levels of Cm form a band edge, spin–orbit coupling mixes them, which can brighten a weak or forbidden transition, though not one that parity forbids. r²SCAN misplaces the f levels of Cm, so the transitions from or to them are unreliable.", "Spin–orbit coupling, which is left out, narrows the band gap by an estimated 0.78 eV, and may move the onsets by as much.", "The onsets share the error of HSE06's gap. We have no test on such magnets, and in our tests on four magnetic dioxides of actinides HSE06 missed the measured gap by 0.3 eV on average.", "The remaining notes are on the crystal's structure and ground state.", "Nearly all the compounds of Cm from which the hull is built are copies of like elements' compounds, so a missing competing phase is likelier than usual.", "The gap of a halide in r²SCAN is typically 25 to 35% too narrow, by our tests.", "With spin–orbit coupling a gap in r²SCAN is usually too narrow, so it needn't be nearer the real one than the gap without.", "r²SCAN can choose the wrong magnetic order, or give one to a crystal that really has none."], "caution": "The crystal's structure or ground state is in some doubt; see the notes after the results.", "values": {"refractive_index_at_long_wavelengths": 1.47, "electronic_permittivity": 2.17, "refractive_index_at_589_nm": 1.48, "abbe_number": 81, "onset_of_direct_absorption_at_1_per_μm_eV": 7.48, "onset_above_band_gap_eV": 1.96, "onset_of_direct_absorption_at_10_per_μm_eV": 7.79, "direct_absorption_at_589_nm_per_μm": 0, "efficiency_of_an_ideal_solar_cell_0.5_μm_thick_by_direct_absorption_percent": 0.0}, "structure": {"cell": {"a": 9.838}, "sites": [["Cs", "8c", 0.25, 0.25, 0.25], ["Rb", "4a", 0, 0, 0], ["Cm", "4b", 0.5, 0.5, 0.5], ["F", "24e", 0.2701, 0, 0]], "relaxed_in": "r²SCAN", "starting_structure": "a guess, made by putting other elements into another crystal's structure, with its cell estimated from like compounds, by learned potentials and a fit to DFT's volumes"}, "ground_state": {"method": "r²SCAN", "program": "dft", "energy_above_hull_meV_per_atom": 37, "magnetic_order": "ferromagnetic", "kind_of_order_is_decided_in_this_method": false}, "notes_on_the_results": {"notes": ["Every transition is moved up by 1.62 eV, which makes the least direct gap 5.52 eV, as in HSE06. That is also its band gap.", "The transition across r²SCAN's least direct gap, at Γ, is weak: its Kane energy 2|p|²/m is 0.25 eV, as a mean over polarisations. That is summed over the 3 transitions within about 0.03 eV of the lowest. The first transition at that point whose mean Kane energy is 1 eV or more lies 2.59 eV higher.", "Direct absorption that is under 1 per μm, but can still matter in a thick piece, begins at the least direct gap of 5.52 eV.", "Up to 13 eV, the mean ε₂, smoothed by 0.1 eV, has peaks of 0.85 at 8.3 eV, 0.85 at 9.8 eV and 2.4 at 11.2 eV.", "The remaining notes are on the crystal's structure and ground state.", "The magnetic order is undecided, since the lowest states are too close to rank with confidence.", "The gap depends on the order: in r²SCAN and on the same k-points, another state, with opposed spins and no net moment, has a gap that is 0.08 eV wider."]}, "run_times": {"this_property": ["HSE06 single point with band energies (10 atoms, 3×3×3 k-mesh, bands at 3 k-points, spin-polarised): 70 s on 16 vCPUs (Intel Xeon).", "r²SCAN single point with independent-particle optics, 2 runs (10 atoms, 6×6×6 k-mesh, spin-polarised): 48 s (1 k-point for the optics, 35 empty bands) and 8.8 min (57 empty bands, k·p interpolation between the k-points) on 4 vCPUs (Intel Xeon).", "Together these used 57 vCPU-minutes."]}}